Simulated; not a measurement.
{"conductor": "ScAl (CsCl type)", "space_group": "Pm-3m (221)", "shape": "a free-standing wire along [111]", "atoms_in_the_bare_cut's_repeat": "Al7Sc7", "nominal_diameter_nm_at_r²SCAN's_lattice": 0.77, "series": ["The wires of ScAl (CsCl type) along [111]", "Conductors' bare wires of about 0.8 nm in diameter"], "about": "The ballistic conductance counts the channels that are open along the current, with the atoms at rest. It's the most that this perfect periodic structure could pass, with ideal contacts, and isn't a resistivity: a real line conducts far less once it's longer than a mean free path, and roughness can scatter its surface's states most.", "method": "Plane-wave PAW DFT in VASP, in r²SCAN, PBEsol and RPBE, at 450 eV, with the datasets Al and Sc_sv, about 11 Å of vacuum and no dipole correction. The structure is r²SCAN's, and in PBEsol and RPBE it's scaled evenly to that method's own bulk volume, without being relaxed again. The self-consistent run, which gives the work function, has a Gaussian smearing of 0.06 eV, and k-points that span 60 Å or more. In its fixed potential we took the bands and their slopes at 33 k-points in r²SCAN, on a mesh that is 3 times as fine near the Fermi level. Our own script then continued each level linearly across its cell of that mesh, found the chemical potential at 300 K, and averaged the number of open channels over the electrons' energies. The bulk's values are calculated likewise, along the same direction. The nominal diameter and cross-section are those of a cylinder that holds the conductor's atoms at the bulk's mean volume for an atom. The excess energy is at 0 K, over as much of the bulk crystal as its atoms make. 1 fΩ m² is 10⁻¹⁵ Ω m², and one quantum is 77.5 µS.", "structure_found_by": "Of the round cuts of about this diameter through the crystal, we took the one that breaks the fewest bonds for its girth and keeps near the formula, by a count of bonds and not by DFT. It keeps r²SCAN's bulk lattice along its axis, in the shortest repeat. PBEsol relaxed all its atoms, both as cut and from a shaken start with no symmetry. The shaken one ended 0.410 eV lower, and r²SCAN then relaxed that. Longer repeats and other packings weren't searched, so it needn't be the lowest form, and a real wire might reconstruct or break up. r²SCAN's relaxation has 0.1 eV of smearing, and k-points that span 80 Å or more. With those it also tried a start with parallel moments and one with mixed signs. The cell is 0.253 eV lower with moments, so it was relaxed again with them, and the other methods start from those. Each method's final run also started from larger moments, whose state is taken, with no further relaxation, if it's over 3 meV lower. r²SCAN was also searched again with its final run's settings, from parallel and mixed moments, and the lowest settled state is taken if it's over 3 meV lower, in that method alone and with no further relaxation. Another magnetic order may be lower still.", "tests": "Our sums gave free electrons' exact conductance within 1% in one, two and three dimensions, but they can miscount at a node or a small gap, usually upwards, unless the mesh there is very fine. Several metals' bulk conductances are within about 1% of those that a second code, our DFT code, gave by another method, and CoSi's and CuAl2's within 3%. A finer mesh moved most tested bulks' by at most about 1%. In six wires, of Cu, Ru, Mo, NiAl, CoSi and NbAs, a cutoff of 600 eV, 5 Å more vacuum or denser k-points in the self-consistent run moved r²SCAN's conductance by at most 1.3%, its excess energy by 0.2% and its work function by 0.09 eV (2%). Two other settings matter more. ", "lab_check": "The conductance hasn't been checked against measurements. The work functions missed our check, on 24 clean faces of ten elements, in films of 1.5 nm or more, against Derry, Kern and Worth's recommended values (as arXiv:1902.07811 quotes them). On average r²SCAN's were 0.28 eV (5.9%) off, PBEsol's 0.20 eV (4.2%) and RPBE's 0.41 eV (8.7%), mostly too low, where our mark was 5%. Their changes between faces were 38 to 43% off, against a mark of 35%, though about 89% had the right sign.", "doubts": ["Some of these results are doubtful; see the notes after them."], "results": {"r²SCAN": {"ballistic_conductance_along": {"[111]": {"in_quanta_of_2e2_over_h": 1.1, "per_area_of_the_cross_section_per_fOhm_m2": 0.185, "the_bulk's_per_fOhm_m2": 0.38, "over_the_bulk's": 0.487, "quanta_with_the_chemical_potential_shifted_by_eV": {"-0.2": 2.57, "-0.1": 2.05, "+0.1": 1.47, "+0.2": 1.53}, "percent_in_the_up_spin": 51, "conductivity_over_the_bulk's_if_all_states_had_one_lifetime": 0.351}}, "density_of_states_at_the_chemical_potential_per_eV_and_atom_of_the_conductor": 0.244, "the_bulk's_density_of_states": 0.358, "work_function_eV": 3.52, "excess_energy_eV_per_atom": 0.945, "excess_energy_per_nominal_surface_J_m2": 1.51, "moments_in_the_atoms'_spheres_muB": {"least": -0.51, "most": 0.5, "sum": 0.33}}, "PBEsol": {"lengths_scaled_by": 0.992, "ballistic_conductance_along": {"[111]": {"in_quanta_of_2e2_over_h": 2.3, "per_area_of_the_cross_section_per_fOhm_m2": 0.394, "the_bulk's_per_fOhm_m2": 0.375, "over_the_bulk's": 1.05, "quanta_with_the_chemical_potential_shifted_by_eV": {"-0.2": 4.63, "-0.1": 4.32, "+0.1": 2.29, "+0.2": 2.16}, "percent_in_the_up_spin": 47, "conductivity_over_the_bulk's_if_all_states_had_one_lifetime": 0.662}}, "density_of_states_at_the_chemical_potential_per_eV_and_atom_of_the_conductor": 0.807, "the_bulk's_density_of_states": 0.38, "work_function_eV": 3.58, "excess_energy_eV_per_atom": 0.989, "excess_energy_per_nominal_surface_J_m2": 1.6, "moments_in_the_atoms'_spheres_muB": {"least": -0.25, "most": 0.29, "sum": 0.13}}, "RPBE": {"lengths_scaled_by": 1.011, "ballistic_conductance_along": {"[111]": {"in_quanta_of_2e2_over_h": 1.83, "per_area_of_the_cross_section_per_fOhm_m2": 0.302, "the_bulk's_per_fOhm_m2": 0.382, "over_the_bulk's": 0.79, "quanta_with_the_chemical_potential_shifted_by_eV": {"-0.2": 4.06, "-0.1": 3.46, "+0.1": 2.2, "+0.2": 1.8}, "percent_in_the_up_spin": 48, "conductivity_over_the_bulk's_if_all_states_had_one_lifetime": 0.473}}, "density_of_states_at_the_chemical_potential_per_eV_and_atom_of_the_conductor": 0.701, "the_bulk's_density_of_states": 0.407, "work_function_eV": 3.44, "excess_energy_eV_per_atom": 0.83, "excess_energy_per_nominal_surface_J_m2": 1.3, "moments_in_the_atoms'_spheres_muB": {"least": -0.35, "most": 0.4, "sum": 0.16}}}, "agreement_on_the_conductance_per_area": {"[111]": {"range_across_methods_as_percent_of_their_mean": 71, "it_is": "above the bulk's in some methods, and below it in others"}}, "inside_the_wire": {"about": "In r²SCAN. The shares of the conductance along [111] weigh each state by its projections on the atoms' spheres, which favour d orbitals.", "a_bond_joins_atoms_of_the_ideal_cut_within_A": 3.51, "percent_of_the_bulk's_bonds_lost": 37, "mean_change_in_a_bond's_length_percent": -0.6, "widest_distance_across_between_nuclei_A": 5.5, "percent_of_atoms_that_lost_a_bond": 86, "percent_of_the_conductance_on_those": 81}, "structure_in_r²SCAN": {"repeat_A": [[5.843, 0.0, 0.0]], "currents'_directions": {"[111]": [1.0, 0.0, 0.0]}, "atoms_A": [["Al", 0.643, 4.115, 7.114], ["Sc", 3.64, 4.111, 7.102], ["Sc", 5.008, 6.784, 7.136], ["Al", 3.551, 5.628, 4.771], ["Sc", 5.008, 2.79, 9.428], ["Sc", 0.632, 5.525, 4.672], ["Sc", 0.631, 1.294, 7.098], ["Al", 2.019, 6.47, 7.123], ["Al", 2.019, 2.936, 9.15], ["Al", 3.551, 1.333, 7.234], ["Sc", 0.642, 5.531, 9.579], ["Sc", 5.032, 2.787, 4.801], ["Al", 3.562, 5.508, 9.54], ["Al", 2.033, 2.934, 5.056]], "their_moments_muB": [0.0, 0.01, 0.35, -0.01, 0.35, -0.17, -0.17, -0.02, -0.02, -0.01, 0.5, -0.51, 0.01, 0.01]}, "notes_on_the_results": {"doubts": ["An atom moved by 0.7 Å from the ideal cut, so this has partly rebuilt itself, and may no longer have the named faces or the crystal's packing.", "It has moments in r²SCAN, unlike the bulk in these runs. r²SCAN tends to overestimate a metal's moments, so they may be too large or spurious.", "In r²SCAN, PBEsol and RPBE the conductance changes by over half within 0.1 eV of the chemical potential, so a small error in the levels would move it much."]}, "run_times": ["r²SCAN relaxation of a bulk crystal, in VASP, 2 runs (2 atoms): 13 to 19 s each on 16 vCPUs (AMD EPYC, Intel Xeon).", "r²SCAN bands of a bulk crystal, in VASP (2 atoms): 175 s on 16 vCPUs (Intel Xeon).", "PBEsol relaxation of a bulk crystal, in VASP, 2 runs (2 atoms): 6 to 12 s each on 16 vCPUs (AMD EPYC, Intel Xeon).", "PBEsol bands of a bulk crystal, in VASP (2 atoms): 83 s on 16 vCPUs (AMD EPYC).", "RPBE relaxation of a bulk crystal, in VASP, 2 runs (2 atoms): 6 to 14 s each on 16 vCPUs (AMD EPYC, Intel Xeon).", "RPBE bands of a bulk crystal, in VASP (2 atoms): 83 s on 16 vCPUs (Intel Xeon).", "PBEsol relaxation of a wire, in VASP, 2 runs (14 atoms): 45 to 386 s each on 32 vCPUs (AMD EPYC, Intel Xeon).", "r²SCAN relaxation of a wire, in VASP, 2 runs (14 atoms): 248 to 268 s each on 32 vCPUs (Intel Xeon).", "r²SCAN single point of a wire, in VASP, 5 runs (14 atoms): 140 to 858 s each on 32 vCPUs (AMD EPYC, Intel Xeon).", "r²SCAN relaxation of a wire, in VASP, which ended unfinished (14 atoms): 554 s on 32 vCPUs (AMD EPYC).", "r²SCAN bands of a wire, in VASP (14 atoms): 1,275 s on 32 vCPUs (AMD EPYC).", "r²SCAN single point of a bulk crystal, in VASP (2 atoms): 36 s on 16 vCPUs (Intel Xeon).", "PBEsol bands of a wire, in VASP (14 atoms): 567 s on 32 vCPUs (AMD EPYC).", "PBEsol single point of a wire, in VASP (14 atoms): 84 s on 32 vCPUs (Intel Xeon).", "PBEsol single point of a bulk crystal, in VASP (2 atoms): 17 s on 16 vCPUs (Intel Xeon).", "RPBE bands of a wire, in VASP (14 atoms): 810 s on 32 vCPUs (AMD EPYC).", "RPBE single point of a wire, in VASP (14 atoms): 132 s on 32 vCPUs (AMD EPYC).", "RPBE single point of a bulk crystal, in VASP (2 atoms): 34 s on 16 vCPUs (AMD EPYC)."]}